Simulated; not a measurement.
{"formula": "BaCuAgSn2", "space_group": "I-4m2", "property": "optical response and colour of a metal", "method": {"name": "r²SCAN", "program": "dft", "known_error": "In our tests on 21 metals, its reflectance near 633 nm missed the measured one by 4 percentage points in the median, but by 19 to 28 in copper, TiN and AuAl₂, and in an earlier test by 38 in VN."}, "notes": ["The spectrum is that of independent particles, without local fields or spin–orbit coupling. The free electrons' damping isn't calculated, but taken as 0.1 eV. The transitions between bands are smeared by 0.1 eV, and their lifetimes, which would smooth peaks and dips, are left out.", "A reflectance is a flat surface's at normal incidence, and the colour is that of its mirror reflection in daylight. They and ε are means over polarisations. The film is free-standing and has that mean ε, and the sunlight is AM1.5G. The sphere is far smaller than the wavelength, and a value for a range is a mean over photon energy. The dip is the lowest clear local minimum from 390 to 750 nm, and its place is only rough.", "r²SCAN puts the filled d bands of Cu and Ag too high, so any transitions from them begin too low, in a true metal by some tenths of an eV.", "The lowest plasmon is taken as the first energy at which ε₁ rises through zero with an ε₂ under 2, or under 5 if that zero is sharp. The strongest peak of energy loss can lie far higher. Over 8 eV ε₁ often grazes zero, so the plasmon can be many eV wide, and another zero could have counted. Its energy hasn't been tested against measurement."], "values": {"unscreened_plasma_energy_of_free_electrons_eV": 5.15, "least_unscreened_plasma_energy_over_polarisations_eV": 4.76, "polarisation_of_plasmon_and_onset": "along c", "lowest_plasmon_eV": 11.59, "interband_onset_eV": null, "reflectance_percent": {"450 nm": 50, "550 nm": 45, "633 nm": 45, "650 nm": 46}, "permittivity_at_633_nm": {"ε1": 1.8, "ε2": 14}, "dip_in_reflectance": {"wavelength_nm": 390, "reflectance_percent": 43}, "interband_ε2": {"0.5 eV": 21, "0.75 eV": 11, "1 eV": 10, "1.25 eV": 8.6, "1.5 eV": 9.1, "2 eV": 13, "3 eV": 10, "5 eV": 5.8}, "colour_CIELAB": {"L*": 73, "a*": -1, "b*": -3, "C*": 4}, "sunlight_absorbed_by_an_opaque_piece_percent": 46, "daylight_through_a_10_nm_film_percent": 31, "width_of_hyperbolic_range_eV": 0.0, "absorption_of_a_small_sphere_in_water_um2_per_um3": {"400 to 700 nm": 18, "700 to 1350 nm": 10}, "mean_interband_ε2_from_800_to_2500_nm": 11}, "structure": {"cell": {"a": 4.768, "c": 11.242}, "sites": [["Ba", "2a", 0, 0, 0], ["Cu", "2c", 0, 0.5, 0.25], ["Ag", "2d", 0, 0.5, 0.75], ["Sn", "4e", 0, 0, 0.3691]], "relaxed_in": "r²SCAN", "starting_structure": "a calculated one from the Alexandria database"}, "ground_state": {"method": "r²SCAN", "program": "dft", "energy_above_hull_meV_per_atom": 52, "magnetic_order": "none"}, "notes_on_the_results": {"notes": ["The free electrons' plasma energy is 5.15 eV (4.8 across c and 5.8 along c). The plasmon is given for light polarised along c, where the crystal conducts best. That polarisation's ε₁ first rises through zero at 1.60 eV, but with an ε₂ of 8.1 that is too damped to count as a plasmon. The lowest zero that is sharp, or has little loss, is the plasmon at 11.59 eV.", "Up to 8 eV, the mean ε₂ of the transitions between bands has a local peak of 15 at 2.5 eV. For light polarised along c, the ε₂ of the transitions between bands is already over 1 at 0.3 eV, the lowest energy that is looked at, so no onset is given. A clear window, in which it stays under 1 just above the plasmon, is looked for only where the plasmon lies under 5 eV.", "At 633 nm, by axis, ε is 3.0 + 13i across c and −0.46 + 16i along c. Depending on the polarisation, it reflects 43% across c and 51% along c, a contrast of 8 points.", "Between 0.5 and 5 eV, a small sphere of it in water absorbs with its most prominent peak at 1.51 eV, where its cross-section for each volume is 14 μm² per μm³ and ε is −3.6 + 7.3i for the polarisation that absorbs most. By 5 eV that cross-section has risen further, to 85. The sphere's plasmon needs ε₁ near −3.5 and a small ε₂.", "From 1.94 eV to 2.61 eV, ε₁ is negative for one polarisation and positive for another, and that is the widest of several such stretches. But to count as hyperbolic it has to be larger in size than ε₂ in both, and no such range is 0.05 eV wide. Within that stretch it comes nearest at 2.44 eV, where ε is 4.6 + 17i across c and −3.3 + 13i along c."]}, "run_times": {"this_property": ["r²SCAN single point with independent-particle optics (5 atoms, 512 k-points, 80 bands, k·p interpolation between the k-points): 50 s on 4 vCPUs (AMD EPYC)."]}}